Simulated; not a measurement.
{"formula": "Zr2SnSb3", "space_group": "P-4m2", "property": "Mössbauer parameters", "of": {"nucleus": "119Sn"}, "method": {"name": "r²SCAN", "program": "dft", "known_error": "In our tests its isomer shifts missed 27 measured ones by 0.12 mm/s on average, and its splittings were typically a quarter off, and too large for tin(II)."}, "notes": ["The parameters are for atoms at rest. Velocities are for the γ ray of 23.87 keV. The splitting has the sign of eQVzz, for the excited level's tabulated quadrupole moment Q of −132 mb (Stone, IAEA, INDC(NDS)-0833, 2021).", "The isomer shift is against CaSnO₃ or SnO₂, from the density at the nucleus by a straight line that is fitted to the measured shifts of 27 sites. How well it ranks similar crystals hasn't been tested.", "Spin–orbit coupling is left out, which can move the gradients at and beside Sn and Sb. In our tests it moved some heavy elements' by next to nothing, and Bi's in Bi₂Se₃ by over half."], "structure": {"cell": {"a": 4.072, "c": 8.767}, "sites": [["Zr", "2g", 0, 0.5, 0.2646], ["Sn", "1a", 0, 0, 0], ["Sb", "1b", 0.5, 0.5, 0], ["Sb", "2g", 0, 0.5, 0.6142]], "relaxed_in": "r²SCAN", "starting_structure": "a calculated one, made by putting other elements into a structure from the Materials Project or the Crystallography Open Database and relaxing it with the learned potential PET-OMat"}, "values": {"sites": {"Sn": {"isomer_shift_mm_per_s": 2.0, "quadrupole_splitting_mm_per_s": 2.18, "Vzz_1e21_V_per_m2": -26.3, "asymmetry": 0, "Vzz_axis": "along c"}}}, "ground_state": {"method": "r²SCAN", "program": "dft", "energy_above_hull_meV_per_atom": 28, "magnetic_order": "none"}, "notes_on_the_results": {"notes": ["By Löwdin's projections, Sn's valence shell holds 1.41 s and 2.78 p electrons, of which the p orbital along the axis of Vzz holds 1.18 electrons, and the two across it 0.80 each on average. These counts move charge from anions to cations, so they compare only between sites with like neighbours, and to about 0.03 electron. In our tests such counts followed large changes of a gradient, but not always those of about 10%. In a few test crystals an s electron was worth about +3.6 mm/s of shift, and a p electron −0.4.", "The remaining notes are on the crystal's structure and ground state.", "The crystal lies 28 meV per atom above another structure of this formula, one from our own calculations in space group Pmc2_1."]}, "run_times": {"this_property": ["r²SCAN single point with electric field gradients (6 atoms, 2,700 k-points): 14 s on 16 vCPUs (AMD EPYC).", "r²SCAN single point with electric field gradients (6 atoms, 1,210 k-points): 27 s on 4 vCPUs (AMD EPYC).", "r²SCAN single point (6 atoms, 576 k-points): 25 s on 4 vCPUs (AMD EPYC).", "Together these used 7.2 vCPU-minutes."]}}